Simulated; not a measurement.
{"formula": "LiAgMnCl6", "space_group": "P-31c", "property": "Bader charges", "method": {"name": "r²SCAN+U (U = 1.7 eV on Mn), with Bader's analysis of the density", "program": "our DFT code", "known_error": "In our tests on over 100 crystals, our DFT code's and VASP's mean charges of an element differed by 0.01 e in the median, and by about 0.3 e at most, in perchlorates, where our DFT code's match a calculation with all the electrons."}, "notes": ["A Bader charge is not an oxidation state: in a salt it's usually smaller, and in an alloy it also counts how the atoms share the space.", "Our own script averages the atoms' charges, and gives any maximum of the density on a bond between two like atoms of a non-metal or metalloid to those atoms.", "The remaining notes are on the crystal's structure and ground state.", "In our tests on five chlorides and bromides, the gap in r²SCAN with a U was up to 1.5 eV too narrow.", "r²SCAN+U can choose the wrong magnetic order, or give one to a crystal that really has none."], "caution": "The crystal's structure or ground state is in some doubt; see the notes after the results.", "values": {"mean_charges_e": {"Li": 0.91, "Ag": 0.77, "Mn": 1.64, "Cl": -0.55}, "mean_basin_volumes_Å3": {"Li": 3.5, "Ag": 18.2, "Mn": 8.7, "Cl": 27.0}}, "structure": {"cell": {"a": 6.222, "c": 11.49}, "sites": [["Li", "2c", "1/3", "2/3", 0.25], ["Ag", "2b", 0, 0, 0], ["Mn", "2d", "2/3", "1/3", 0.25], ["Cl", "12i", 0.0239, 0.3653, 0.6333]], "relaxed_in": "r²SCAN+U (U = 1.7 eV on Mn)", "starting_structure": "a calculated one from the Alexandria database"}, "ground_state": {"method": "r²SCAN+U", "program": "our DFT code", "energy_above_hull_meV_per_atom": 33, "magnetic_order": "ferromagnetic", "kind_of_order_is_decided_in_this_method": false}, "notes_on_the_results": {"notes": ["The remaining notes are on the crystal's structure and ground state.", "The magnetic order is undecided, since the lowest states are too close to rank with confidence.", "The gap depends on the order: in r²SCAN+U and on the same k-points, another state, with opposed spins and no net moment, has a gap that is 0.14 eV wider."]}, "run_times": {"this_property": ["Our DFT code, r²SCAN+U single point with Bader charges (18 atoms, 144 k-points, spin-polarised): 21 s on 16 vCPUs (AMD EPYC)."]}}